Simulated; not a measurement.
{"formula": "YZr6Sn4", "space_group": "R-3m", "property": "orbital make-up of the electronic states", "method": {"name": "r²SCAN, with Löwdin's projections of the states", "program": "our DFT code", "known_error": "In our tests on 61 crystals, our DFT code and VASP agreed within 0.05 eV on a centre and 1 point on a share nine times in ten, but another choice of orbitals often changes a share by 10 to 60% of itself, and typically moves a centre by 0.1 eV, or by 0.3 for an early metal's d and 0.7 for a metal's p."}, "notes": ["Our DFT code projects the states on free atoms' orbitals, made orthogonal by Löwdin's method, and our own script averages over energy, so counts and shares are approximate.", "A shell's centre is the mean energy of the middle 80% of its filled states, over all its element's atoms, and its marks are the means around their 10% and 90% points. Its count includes its share of the bonds, so a formally empty shell has one too.", "Energies are from the Fermi level, and states are counted down to −17 eV. A shell may have gaps between its marks, so its centre is a mean and needn't be a level. Weight in a distant band can pull a mark far out, and the centre too.", "Densities of states are of both spins, and are converged to about 5%, except beside narrow peaks and in dips. Those at the Fermi level are averaged over about 0.1 eV, so beside a steep edge they take in its tail.", "The rest of the states lies in shells that aren't named, such as most elements' outer s, or in no orbital, as between the atoms. Most metals' empty p shells aren't projected on, so their neighbours' counts and shares take in part of that weight.", "The d shell of Y is wide enough to take in part of the neighbours' states, so its weight in the filled states and at the Fermi level can be too high.", "These states are calculated without spin–orbit coupling, which would split Sn 5p."], "structure": {"cell": {"a": 6.119, "c": 23.942}, "sites": [["Y", "3a", 0, 0, 0], ["Zr", "18h", 0.1659, 0.8341, 0.4382], ["Sn", "6c", 0, 0, 0.1241], ["Sn", "6c", 0, 0, 0.3329]], "relaxed_in": "r²SCAN", "starting_structure": "a calculated one from the Open Quantum Materials Database"}, "values": {"filled_shells": {"Y 4d": {"electrons_per_atom": 2.1, "centre_eV": -1.61, "lower_mark_eV": -6.0, "upper_mark_eV": -0.2}, "Zr 4d": {"electrons_per_atom": 3.1, "centre_eV": -1.47, "lower_mark_eV": -4.3, "upper_mark_eV": -0.2}, "Sn 5s": {"electrons_per_atom": 1.3, "centre_eV": -7.65, "lower_mark_eV": -8.6, "upper_mark_eV": -5.1}, "Sn 5p": {"electrons_per_atom": 3.0, "centre_eV": -2.43, "lower_mark_eV": -4.1, "upper_mark_eV": -0.8}}, "states_at_the_fermi_level_per_eV_per_atom": 0.83, "mean_states_per_eV_per_atom_in_ranges_from_the_fermi_level": {"−1.5 to 0 eV": 0.91, "−0.3 to 0 eV": 0.99, "0 to 0.3 eV": 0.83, "0 to 1.5 eV": 0.59}, "shares_at_the_fermi_level_percent": {"Zr 4d": 76, "Y 4d": 9, "Sn 5p": 9, "Sn 5s": 1, "the rest": 5}, "states_at_the_fermi_level_per_eV_per_atom_of_its_element": {"Y 4d": 0.85, "Zr 4d": 1.15, "Sn 5s": 0.013, "Sn 5p": 0.21}}, "ground_state": {"method": "r²SCAN", "program": "our DFT code", "energy_above_hull_meV_per_atom": 82, "magnetic_order": "none"}, "notes_on_the_results": {"notes": ["Within 1.5 eV of the Fermi level the density of states, per eV and atom and averaged over about 0.1 eV, is highest (1.34) at −0.55 eV. It stays above half of that from −1.18 to +0.47 eV. Within 1.5 eV of the Fermi level it is lowest (0.30) at +0.85 eV."]}, "run_times": {"this_property": ["Our DFT code, r²SCAN single point with density of states (11 atoms, 7×7×7 k-mesh, 13×13×13 k-mesh for the density of states): 29 s on 16 vCPUs (AMD EPYC)."]}}